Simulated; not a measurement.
{"formula": "ScAlN2", "space_group": "Pmc2_1", "property": "orbital make-up of the electronic states", "method": {"name": "r²SCAN, with Löwdin's projections of the states", "program": "our DFT code", "known_error": "In our tests on 61 crystals, our DFT code and VASP agreed within 0.05 eV on a centre and 1 point on a share nine times in ten, but another choice of orbitals often changes a share by 10 to 60% of itself, and typically moves a centre by 0.1 eV, or by 0.3 for an early metal's d and 0.7 for a metal's p."}, "notes": ["Our DFT code projects the states on free atoms' orbitals, made orthogonal by Löwdin's method, and our own script averages over energy, so counts and shares are approximate.", "A shell's centre is the mean energy of the middle 80% of its filled states, over all its element's atoms, and its marks are the means around their 10% and 90% points. Its count includes its share of the bonds, so a formally empty shell has one too.", "What a shell has below the lowest energy that is counted, as in the 2s bands of N, O and F, is left out, so its count can be short.", "Energies are from the valence-band top, and states are counted down to −12 eV. A shell may have gaps between its marks, so its centre is a mean and needn't be a level. Weight in a distant band can pull a mark far out, and the centre too.", "The shares of the highest filled and the lowest empty state are means over any states that are degenerate with them. Those within 0.3 eV can differ, since a flatter band nearby can outweigh that state.", "The rest of the states lies in shells that aren't named, such as most elements' outer s, or in no orbital, as between the atoms. Most metals' empty p shells aren't projected on, so their neighbours' counts and shares take in part of that weight.", "The d shell of Sc is wide enough to take in part of the neighbours' states, so its weight in the filled states can be too high.", "The remaining notes are on the crystal's structure and ground state.", "The gap in r²SCAN is typically 20 to 30% too narrow, by our tests."], "structure": {"cell": {"a": 3.323, "b": 5.904, "c": 4.952}, "sites": [["Sc", "2a", 0, 0.1755, 0], ["Al", "2b", 0.5, 0.3403, 0.4814], ["N", "2a", 0, 0.1831, 0.5643], ["N", "2b", 0.5, 0.3594, 0.1015]], "relaxed_in": "r²SCAN", "starting_structure": "an ordered model of a disordered alloy, made by putting other elements into a structure from the Materials Project or the Crystallography Open Database and relaxing it with the learned potential PET-OMat"}, "values": {"filled_shells": {"Sc 3d": {"electrons_per_atom": 1.4, "centre_eV": -1.94, "lower_mark_eV": -4.2, "upper_mark_eV": -0.7}, "Al 3p": {"electrons_per_atom": 0.8, "centre_eV": -2.93, "lower_mark_eV": -4.4, "upper_mark_eV": -1.4}, "N 2p": {"electrons_per_atom": 4.4, "centre_eV": -1.93, "lower_mark_eV": -4.2, "upper_mark_eV": -0.6}}, "shares_within_0.3_eV_of_the_valence_band_top_percent": {"N 2p": 87, "Sc 3d": 8, "the rest": 4}, "shares_within_0.3_eV_of_the_conduction_band_bottom_percent": {"Sc 3d": 71, "N 2p": 9, "Al 3p": 9, "the rest": 11}, "shares_of_the_highest_filled_state_percent": {"N 2p": 93, "Sc 3d": 2, "the rest": 5}, "shares_of_the_lowest_empty_state_percent": {"Sc 3d": 65, "Al 3p": 14, "N 2p": 9, "the rest": 13}}, "ground_state": {"method": "r²SCAN", "program": "our DFT code", "energy_above_hull_meV_per_atom": 197, "magnetic_order": "none"}, "notes_on_the_results": {"notes": ["The remaining notes are on the crystal's structure and ground state.", "Another structure of this formula, one from the Materials Project in space group Pna2_1, lies 20 meV per atom below the crystal."]}, "run_times": {"this_property": ["Our DFT code, r²SCAN single point with density of states (8 atoms, 200 k-points, 1,870-point k-mesh for the density of states): 9 s on 16 vCPUs (AMD EPYC)."]}}